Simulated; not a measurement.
{"formula": "Ta4Sn", "space_group": "C2/m", "property": "orbital make-up of the electronic states", "method": {"name": "r²SCAN, with Löwdin's projections of the states", "program": "our DFT code", "known_error": "In our tests on 61 crystals, our DFT code and VASP agreed within 0.05 eV on a centre and 1 point on a share nine times in ten, but another choice of orbitals often changes a share by 10 to 60% of itself, and typically moves a centre by 0.1 eV, or by 0.3 for an early metal's d and 0.7 for a metal's p."}, "notes": ["Our DFT code projects the states on free atoms' orbitals, made orthogonal by Löwdin's method, and our own script averages over energy, so counts and shares are approximate.", "A shell's centre is the mean energy of the middle 80% of its filled states, over all its element's atoms, and its marks are the means around their 10% and 90% points. Its count includes its share of the bonds, so a formally empty shell has one too.", "Energies are from the Fermi level, and states are counted down to −17 eV. A shell may have gaps between its marks, so its centre is a mean and needn't be a level. Weight in a distant band can pull a mark far out, and the centre too.", "Densities of states are of both spins, and are converged to about 5%, except beside narrow peaks and in dips. Those at the Fermi level are averaged over about 0.1 eV, so beside a steep edge they take in its tail.", "The rest of the states lies in shells that aren't named, such as most elements' outer s, or in no orbital, as between the atoms. Most metals' empty p shells aren't projected on, so their neighbours' counts and shares take in part of that weight.", "These states are calculated without spin–orbit coupling, which would split Sn 5p and Ta 5d.", "The remaining notes are on the crystal's structure and ground state.", "r²SCAN puts grey tin, the reference for Sn, about 0.1 eV per atom too far below white tin, the metal (against the real difference in Mehl et al., arXiv:2010.07168). So a metal's formation energy can be about 0.1 eV too high for each Sn atom, as our fit to measured intermetallics also finds, with a wide scatter. That changes its energy above the hull only where elemental Sn is a competing phase."], "values": {"filled_shells": {"Ta 5d": {"electrons_per_atom": 4.0, "centre_eV": -1.99, "lower_mark_eV": -4.3, "upper_mark_eV": -0.5}, "Sn 5s": {"electrons_per_atom": 1.3, "centre_eV": -8.57, "lower_mark_eV": -10.6, "upper_mark_eV": -3.4}, "Sn 5p": {"electrons_per_atom": 2.9, "centre_eV": -3.97, "lower_mark_eV": -7.4, "upper_mark_eV": -1.3}}, "states_at_the_fermi_level_per_eV_per_atom": 0.83, "mean_states_per_eV_per_atom_in_ranges_from_the_fermi_level": {"−1.5 to 0 eV": 1.04, "−0.3 to 0 eV": 0.83, "0 to 0.3 eV": 0.81, "0 to 1.5 eV": 0.61}, "shares_at_the_fermi_level_percent": {"Ta 5d": 87, "Sn 5p": 3, "Sn 5s": 1, "the rest": 8}, "states_at_the_fermi_level_per_eV_per_atom_of_its_element": {"Ta 5d": 0.9, "Sn 5s": 0.057, "Sn 5p": 0.13}}, "structure": {"cell": {"a": 13.611, "b": 4.742, "c": 2.933, "beta": 98.52}, "sites": [["Ta", "4i", 0.2052, 0, 0.8054], ["Ta", "4i", 0.3962, 0, 0.598], ["Sn", "2a", 0, 0, 0]], "relaxed_in": "r²SCAN", "starting_structure": "a calculated one from the Alexandria database"}, "ground_state": {"method": "r²SCAN", "program": "our DFT code", "energy_above_hull_meV_per_atom": 127, "magnetic_order": "none"}, "notes_on_the_results": {"notes": ["Within 1.5 eV of the Fermi level the density of states, per eV and atom and averaged over about 0.1 eV, is highest (1.39) at −1.15 eV. It stays above half of that from −2.23 to +0.33 eV, which reaches beyond those 1.5 eV. Within 1.5 eV of the Fermi level it is lowest (0.41) at +0.80 eV."]}, "run_times": {"this_property": ["Our DFT code, r²SCAN single point with density of states (5 atoms, 768 k-points, 5,175-point k-mesh for the density of states): 29 s on 16 vCPUs (AMD EPYC)."]}}